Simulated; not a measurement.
{"formula": "Ba2Sc2As2O", "space_group": "I4/mmm", "property": "magnetic moments under pressure", "method": {"name": "r²SCAN, from cells of slightly less and more volume with the shape and atoms relaxed, at 0 K", "program": "dft", "known_error": "In our tests of r²SCAN on three strongly magnetic metals, the net moment's fall with pressure was within 12% of the measured one in two of them, but three times too small in YFe₂, and in 29 crystals whose d ln m/d ln V was 1 or more, another meta-GGA found no magnetic order in half, and typically differed by a factor of two in the rest."}, "caution": "Some of these results are doubtful; see the notes after them.", "values": {"log_moment_slope_with_log_volume": null, "hydrostatic_bulk_modulus_GPa": null}, "structure": {"cell": {"a": 4.283, "c": 21.548}, "sites": [["Ba", "4e", 0, 0, 0.1535], ["Sc", "4c", 0, 0.5, 0], ["As", "4e", 0, 0, 0.4127], ["O", "2a", 0, 0, 0]], "relaxed_in": "r²SCAN", "starting_structure": "a guess, made by putting other elements into another crystal's structure, and relaxing or resizing it with learned potentials"}, "ground_state": {"method": "r²SCAN", "program": "dft", "energy_above_hull_meV_per_atom": 0, "magnetic_order": "ferromagnetic", "kind_of_order_is_decided_in_this_method": false}, "notes_on_the_results": {"notes": ["Under pressure the stress doesn't follow the strain smoothly, as happens near a transition, so the numbers that follow may be far off, and don't count as results. With 2% less and more volume (steps of 0.02 in ln V), and the shape and atoms relaxed, in the same magnetic order, the pressure changes by +0.60 and +0.03 GPa, which is a bulk modulus of 14.1 GPa. Each 1% of volume changes a by 0.04% and c by 0.93%. Since layers, chains and molecules are too easily squeezed without dispersion forces, that modulus can't be trusted, and nor can a slope per GPa, so neither counts as a result. The moments are lost when stretched, so no slope is given. From the squeezed cell to the stretched one, the integral of the spin density's size is 0.138, 0.134 and 0.015 μB per atom.", "Its elastic constants didn't settle whether the structure is mechanically stable, and these results are for it with its symmetry kept.", "The remaining notes are on the crystal's structure and ground state.", "The crystal's relaxation moved far from the starting structure.", "The magnetic order is undecided, since a rougher run with opposed spins, which are slight within the atomic spheres, ended near or below parallel spins and wasn't followed up. DFT often gives a metal weak moments that the real one lacks, so this one's may not be real."]}, "run_times": {"this_property": ["r²SCAN relaxation in a fixed cell, 12 runs (7 atoms, 512 k-points, spin-polarised): from 15 s (1 step) to 39 s (5 steps) on 16 vCPUs (AMD EPYC), summing to 4.8 min."]}}